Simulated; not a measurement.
{"formula": "MgNi2Al9", "space_group": "I4_1/amd", "property": "plasma frequency and Fermi velocity", "method": {"name": "r²SCAN", "program": "The DFT code and BoltzTraP2 26.3.1", "known_error": "In our tests on 28 metals, its plasma frequencies missed the measured ones by 13% in the median and were mostly too high, most of all in the magnets Fe and FeSn, at 1.7 and 2.6 times the measured."}, "notes": ["BoltzTraP2 interpolated the bands from 2615 irreducible k-points. The sums over the Fermi surface are at 300 K, without spin–orbit coupling. The plasma frequency is Drude's, unscreened. All electrons are taken to have one mean free path λ, which isn't calculated. Correlations that make electrons heavier are left out."], "structure": {"origin_choice": 2, "cell": {"a": 10.677, "c": 6.573}, "sites": [["Mg", "4a", 0, 0.75, 0.125], ["Ni", "8d", 0, 0, 0.5], ["Al", "4b", 0, 0.25, 0.375], ["Al", "32i", 0.1217, 0.0583, 0.1812]], "relaxed_in": "r²SCAN", "starting_structure": "a calculated one from the Alexandria database"}, "values": {"plasma_frequency_eV": 3.77, "rms_fermi_velocity_1e5_m_per_s": 6.05, "resistivity_times_mean_free_path_1e-16_ohm_m2": 22.2, "lowest_plasma_frequency_eV": 3.64, "highest_plasma_frequency_eV": 3.83, "resistivity_times_mean_free_path_along_best_axis_1e-16_ohm_m2": 21.6, "resistivity_times_mean_free_path_along_worst_axis_1e-16_ohm_m2": 23.6}, "ground_state": {"method": "r²SCAN", "program": "dft", "energy_above_hull_meV_per_atom": 81, "magnetic_order": "none"}, "notes_on_the_results": {"notes": ["The plasma frequency is 3.83 eV in the ab plane and 3.64 along c, with a root mean square of 3.77. On their own k-mesh, these sums have 0.23 states per eV and atom at the Fermi level.", "The resistivity times λ is 21.6 × 10⁻¹⁶ Ω m² in the ab plane and 23.6 along c, with a harmonic mean of 22.2.", "The remaining notes are on the crystal's structure and ground state.", "Another structure of this formula, one built by analogy in space group P6/mmm, lies 42 meV per atom below the crystal."]}, "run_times": {"this_property": ["r²SCAN single point with band energies, 13 runs (24 atoms, 160 k-points): from 15 s (bands at 29 k-points) to 65 s (bands at 320 k-points) on 16 vCPUs, summing to 7.1 min.", "BoltzTraP2, band interpolation and Boltzmann transport, 6 runs (24 atoms, 8 bands): from 4 s (29 irreducible k-points) to 62 s (2,615 irreducible k-points) on 4 vCPUs (AMD EPYC), summing to 96 s.", "Together these used 2.0 vCPU-hours."]}}